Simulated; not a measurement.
{"material": "amorphous SiO₂/largely crystalline HfO₂ with an oxide layer of 75% Mg and 25% Zr", "family": "dipole layers between amorphous silica and largely crystalline hafnia", "design": {"dopant": "Zr", "codopant": "Mg", "share": 75}, "added_cations_1e14_per_cm2": {"Mg": 5.44, "Zr": 1.81}, "method": "Learned potentials made this structure. NEP89 quenched the two films, and PET-MAD relaxed them, and then, with every mass set to 25 u, melted the middle of the stack at 5000 K, held it at 3200 K for 4.5 ps, cooled it to 1400 K in 9 ps and then to 100 K, and relaxed it. r²SCAN at 500 eV (PAW, Γ point, dipole correction) then relaxed it for up to 12 steps, towards 0.12 eV/Å. Atoms tagged 0 stayed where the potentials put them, and those tagged 2 moved as one body. The undoped stacks' and crystalline oxides' values were calculated beforehand in the DFT code, with the same PAW files. A threshold shift is the vacuum step of a blank, which is the same stack with a layer of HfO₂, less this stack's.", "check_against_measurements": "This method missed its check: for six elements, differences between mean shifts were 0.32 V off, where 0.25 was allowed and predicting no change gives 0.44. That supports a large change's direction, and not its size. The other quantities are unchecked. No measured shift was compared for Zr.", "limits": "There is no silicon channel, gate metal or fixed charge, and the layer was put at the interface by hand. The potentials have no explicit long-range electrostatics. PET-MAD's energies favour large dipoles more than r²SCAN's do, so it probably exaggerates differences between layers. The slab's free faces can set its gap. The melt's height is fixed by an assumed volume for each oxide, which the added thickness mostly repeats.", "note": "This is one small glass. Its step scatters from glass to glass by 0.6 to 1.2 V, depending on the layer, so only the mean of many is a prediction. A state's shares are as the DFT code divides it among the atoms, and another division would give other shares.", "zero_of_the_shifts": "The blank only adds HfO₂ to HfO₂, which should shift nothing, yet its vacuum step lies 0.26 ± 0.05 V from that of the stack with no layer, for an unknown cause. So the zero of these shifts is unsure by about that much, and those from the blank were mostly more negative than the measured ones. This layer's mean shift is negative from the blank and positive from the stack with no layer, so the calculation doesn't show which way it moves a threshold.", "threshold_shift_of_all_cells_V": {"mean": -0.155, "standard_error": 0.074, "cells": 128, "mean_from_the_stack_with_no_layer": 0.11}, "r2SCAN": {"vacuum_step_hafnia_less_silica_eV": 0.085, "slab_gap_eV": 3.82, "highest_filled_state_shares": {"O": 0.95, "Si": 0.0, "Hf": 0.05, "Zr": 0.0, "Mg": 0.0}, "lowest_empty_state_shares": {"O": 0.61, "Si": 0.38, "Hf": 0.0, "Zr": 0.0, "Mg": 0.01}, "threshold_shift_V": -1.473, "largest_force_left_eV_per_angstrom": 0.103, "dopants": {"Mg": {"effective_coordination_number": 4.19, "oxygen_bond_angstrom": 2.014, "share_of_its_oxygens_on_Si": 0.5, "share_of_its_oxygens_on_Hf": 0.5}, "Zr": {"effective_coordination_number": 4.19, "oxygen_bond_angstrom": 2.005, "share_of_its_oxygens_on_Si": 0.4, "share_of_its_oxygens_on_Hf": 0.5}}, "Si_O_Si_bridges": 42, "oxygens_on_one_Si": 12, "O_O_bonds": 0}, "structure_from_the_learned_potentials": {"cell_angstrom": [10.5, 10.5, 28.0], "elements": "O O O Si O O Si Si O O O O O O Si O O Si Si O O O Si O O Si Si Si Si O O O Si Si O O O O O O O O O Si O Si O O O O O O Si Si Si O Si O Si O Si O O Si O Si Si O O O O O O O Hf O O O Hf O O O Hf O O O O Hf Hf Hf O Hf Hf Hf O Hf Hf O Hf O Hf Hf O O O Hf Hf O O O O O Hf O O O Hf O O O Hf Hf O Hf O Hf Hf O O O O O O O O O Hf O O O O O O O O Zr O O Mg O O O Mg Mg O O Mg O O Mg Zr Mg", "tags": "001010111011001110000110000011110101011110001100110011000111111100001100212122211211121222112121112111212212211112122212222121111112221122221212111111111111111111", "positions_angstrom": [[1.993, 1.491, 8.728], [4.124, 2.274, 7.331], [2.642, 9.933, 14.626], [9.264, 4.665, 5.807], [0.622, 0.086, 11.146], [5.684, 2.677, 5.3], [4.53, 10.03, 9.396], [3.315, 3.027, 11.335], [8.302, 0.862, 10.3], [8.797, 4.752, 7.362], [7.132, 8.762, 11.777], [0.587, 5.644, 9.426], [2.145, 7.383, 7.792], [10.11, 0.345, 8.484], [7.146, 5.296, 10.673], [9.778, 8.411, 12.219], [3.409, 3.361, 9.723], [0.971, 0.713, 7.721], [4.201, 2.12, 5.726], [4.209, 0.537, 5.364], [8.827, 8.846, 5.817], [4.738, 2.5, 11.95], [8.592, 0.337, 8.902], [0.707, 1.694, 6.438], [6.186, 9.282, 5.796], [2.077, 8.446, 6.559], [9.853, 7.606, 6.127], [4.667, 9.713, 6.184], [5.233, 0.968, 11.78], [4.859, 7.408, 12.268], [8.775, 5.493, 10.76], [6.768, 4.454, 9.273], [0.854, 7.152, 8.756], [10.04, 4.615, 10.232], [7.365, 2.613, 7.431], [8.95, 1.794, 13.022], [4.688, 10.034, 7.773], [5.16, 8.678, 9.94], [0.622, 5.318, 14.719], [0.709, 8.193, 9.975], [6.482, 0.743, 12.718], [10.065, 7.369, 7.753], [2.804, 2.816, 5.153], [7.881, 3.848, 8.348], [3.0, 10.099, 9.926], [7.794, 0.946, 13.663], [1.689, 9.894, 7.163], [1.978, 3.761, 7.43], [0.227, 3.74, 11.413], [6.578, 6.739, 10.249], [3.549, 8.567, 5.883], [7.71, 10.076, 7.82], [5.922, 7.901, 11.113], [1.243, 6.705, 15.216], [2.926, 2.761, 8.298], [8.186, 3.61, 5.134], [1.425, 3.113, 6.044], [5.352, 0.732, 10.152], [0.534, 8.955, 11.39], [2.017, 9.017, 12.137], [8.26, 8.457, 12.919], [9.608, 9.922, 17.132], [8.408, 9.854, 13.836], [2.449, 0.064, 11.41], [9.304, 6.249, 5.39], [7.235, 2.443, 5.808], [7.643, 9.903, 6.209], [7.726, 0.898, 5.518], [9.211, 3.424, 9.337], [1.462, 6.443, 16.89], [0.268, 4.088, 5.474], [0.856, 7.983, 5.575], [8.241, 4.853, 22.814], [9.399, 8.311, 19.185], [1.696, 3.1, 22.438], [5.146, 5.146, 14.492], [8.238, 1.354, 22.809], [0.225, 10.101, 21.052], [9.611, 8.35, 21.339], [3.785, 1.49, 19.165], [2.579, 7.054, 14.376], [0.223, 3.102, 21.05], [5.495, 8.286, 17.316], [6.936, 1.199, 18.644], [9.38, 4.774, 19.197], [2.948, 10.108, 20.854], [4.182, 8.356, 19.194], [1.697, 10.101, 22.44], [1.697, 6.6, 22.433], [6.948, 6.601, 22.441], [3.699, 3.952, 16.942], [2.907, 3.333, 18.725], [4.363, 8.353, 21.336], [3.101, 10.1, 18.717], [2.991, 8.353, 22.806], [8.044, 9.966, 18.67], [7.919, 6.534, 18.703], [6.972, 9.781, 16.935], [6.944, 3.1, 22.438], [4.015, 10.433, 12.271], [7.757, 3.125, 18.672], [0.098, 4.744, 17.59], [0.548, 1.352, 22.866], [2.29, 2.868, 14.493], [2.992, 4.85, 22.804], [9.611, 1.351, 21.338], [10.382, 1.445, 17.334], [5.8, 8.355, 22.866], [5.473, 3.1, 21.048], [4.204, 6.681, 17.277], [9.467, 1.225, 19.147], [1.723, 8.414, 18.622], [2.346, 1.06, 15.524], [2.95, 6.603, 20.85], [5.196, 8.248, 15.149], [5.476, 6.603, 21.051], [4.358, 1.35, 21.338], [0.55, 4.854, 22.864], [6.851, 8.278, 18.943], [8.199, 10.102, 20.855], [6.946, 10.101, 22.438], [9.609, 4.852, 21.339], [8.242, 8.351, 22.812], [6.036, 1.124, 16.687], [0.55, 8.348, 22.864], [2.869, 6.631, 18.678], [0.096, 8.142, 17.519], [2.336, 1.732, 11.576], [9.456, 6.475, 17.329], [9.22, 3.154, 17.194], [6.747, 6.593, 16.938], [8.198, 6.601, 20.856], [0.226, 6.601, 21.044], [5.799, 4.851, 22.863], [6.29, 3.12, 17.185], [0.306, 1.039, 15.378], [4.362, 4.851, 21.334], [5.797, 1.351, 22.864], [2.944, 3.097, 20.851], [2.99, 1.353, 22.814], [4.12, 4.892, 19.254], [8.195, 3.105, 20.854], [1.578, 4.976, 18.949], [5.478, 10.102, 21.045], [4.458, 10.13, 17.26], [3.78, 8.527, 13.805], [6.843, 4.883, 19.0], [6.405, 4.735, 11.919], [9.932, 9.822, 15.07], [1.263, 2.934, 17.519], [4.403, 1.654, 15.521], [7.29, 1.334, 15.148], [5.41, 4.998, 17.601], [9.841, 1.803, 11.346], [3.022, 4.345, 12.237], [1.766, 0.436, 17.447], [4.756, 5.394, 12.567], [0.334, 8.1, 15.411], [7.911, 7.234, 13.829], [1.186, 4.098, 13.24], [4.076, 3.601, 15.072], [6.471, 6.617, 14.929]]}, "structure_after_r2SCAN": {"cell_angstrom": [10.5, 10.5, 28.0], "elements": "O O O Si O O Si Si O O O O O O Si O O Si Si O O O Si O O Si Si Si Si O O O Si Si O O O O O O O O O Si O Si O O O O O O Si Si Si O Si O Si O Si O O Si O Si Si O O O O O O O Hf O O O Hf O O O Hf O O O O Hf Hf Hf O Hf Hf Hf O Hf Hf O Hf O Hf Hf O O O Hf Hf O O O O O Hf O O O Hf O O O Hf Hf O Hf O Hf Hf O O O O O O O O O Hf O O O O O O O O Zr O O Mg O O O Mg Mg O O Mg O O Mg Zr Mg", "tags": "001010111011001110000110000011110101011110001100110011000111111100001100212122211211121222112121112111212212211112122212222121111112221122221212111111111111111111", "positions_angstrom": [[1.993, 1.491, 8.728], [4.124, 2.274, 7.331], [2.634, 10.021, 14.49], [9.264, 4.665, 5.807], [0.664, 0.15, 11.081], [5.684, 2.677, 5.3], [4.563, 10.089, 9.377], [3.327, 3.105, 11.304], [8.308, 0.892, 10.287], [8.797, 4.752, 7.362], [7.223, 8.877, 11.639], [0.607, 5.647, 9.4], [2.145, 7.383, 7.792], [10.11, 0.345, 8.484], [7.17, 5.351, 10.629], [9.83, 8.494, 12.163], [3.421, 3.407, 9.689], [0.971, 0.713, 7.721], [4.201, 2.12, 5.726], [4.209, 0.537, 5.364], [8.827, 8.846, 5.817], [4.755, 2.59, 11.906], [8.592, 0.324, 8.906], [0.707, 1.694, 6.438], [6.186, 9.282, 5.796], [2.077, 8.446, 6.559], [9.853, 7.606, 6.127], [4.667, 9.713, 6.184], [5.259, 1.065, 11.717], [4.93, 7.518, 12.162], [8.799, 5.509, 10.714], [6.775, 4.482, 9.254], [0.854, 7.152, 8.756], [10.054, 4.628, 10.195], [7.365, 2.613, 7.431], [8.986, 1.916, 12.902], [4.688, 10.034, 7.773], [5.246, 8.751, 9.866], [0.587, 5.433, 14.609], [0.727, 8.22, 9.941], [6.517, 0.836, 12.628], [10.065, 7.369, 7.753], [2.804, 2.816, 5.153], [7.881, 3.848, 8.348], [3.036, 10.134, 9.886], [7.836, 1.071, 13.554], [1.689, 9.894, 7.163], [1.978, 3.761, 7.43], [0.271, 3.765, 11.35], [6.663, 6.807, 10.179], [3.549, 8.567, 5.883], [7.71, 10.076, 7.82], [6.013, 7.985, 11.032], [1.242, 6.837, 15.026], [2.926, 2.761, 8.298], [8.186, 3.61, 5.134], [1.425, 3.113, 6.044], [5.363, 0.826, 10.09], [0.581, 9.022, 11.333], [2.064, 9.084, 12.056], [8.304, 8.574, 12.824], [9.613, 10.09, 16.872], [8.444, 9.98, 13.71], [2.482, 0.136, 11.356], [9.304, 6.249, 5.39], [7.235, 2.443, 5.808], [7.643, 9.903, 6.209], [7.726, 0.898, 5.518], [9.219, 3.425, 9.323], [1.472, 6.626, 16.685], [0.268, 4.088, 5.474], [0.856, 7.983, 5.575], [8.231, 5.038, 22.571], [9.406, 8.5, 18.947], [1.687, 3.286, 22.195], [5.14, 5.315, 14.354], [8.229, 1.539, 22.567], [0.215, 10.287, 20.81], [9.602, 8.536, 21.096], [3.786, 1.67, 18.914], [2.587, 7.127, 14.175], [0.213, 3.288, 20.808], [5.495, 8.463, 17.142], [6.945, 1.386, 18.428], [9.365, 4.945, 18.949], [2.938, 10.294, 20.612], [4.186, 8.542, 18.951], [1.687, 10.287, 22.197], [1.688, 6.785, 22.191], [6.938, 6.786, 22.199], [3.68, 4.098, 16.717], [2.884, 3.512, 18.498], [4.354, 8.538, 21.094], [3.088, 10.275, 18.494], [2.982, 8.538, 22.563], [8.056, 10.15, 18.44], [7.923, 6.707, 18.478], [6.95, 9.957, 16.74], [6.934, 3.286, 22.196], [4.051, 10.52, 12.2], [7.758, 3.321, 18.435], [0.095, 4.919, 17.336], [0.539, 1.537, 22.623], [2.293, 2.982, 14.341], [2.982, 5.036, 22.562], [9.601, 1.537, 21.096], [10.356, 1.642, 17.066], [5.79, 8.54, 22.624], [5.463, 3.285, 20.806], [4.198, 6.857, 17.046], [9.475, 1.4, 18.892], [1.726, 8.596, 18.384], [2.408, 1.17, 15.378], [2.94, 6.788, 20.608], [5.228, 8.402, 14.97], [5.466, 6.788, 20.809], [4.349, 1.536, 21.096], [0.54, 5.039, 22.621], [6.859, 8.457, 18.739], [8.189, 10.287, 20.612], [6.937, 10.287, 22.196], [9.599, 5.037, 21.096], [8.232, 8.537, 22.569], [6.026, 1.297, 16.504], [0.541, 8.534, 22.622], [2.864, 6.804, 18.445], [0.096, 8.326, 17.298], [2.362, 1.798, 11.526], [9.461, 6.658, 17.099], [9.204, 3.345, 16.937], [6.739, 6.772, 16.748], [8.188, 6.787, 20.613], [0.216, 6.786, 20.802], [5.789, 5.036, 22.62], [6.28, 3.301, 16.959], [0.37, 1.203, 15.14], [4.352, 5.036, 21.092], [5.788, 1.536, 22.622], [2.935, 3.282, 20.609], [2.98, 1.538, 22.572], [4.106, 5.067, 19.009], [8.185, 3.29, 20.612], [1.566, 5.156, 18.711], [5.468, 10.288, 20.803], [4.412, 10.309, 17.004], [3.794, 8.634, 13.679], [6.831, 5.067, 18.775], [6.39, 4.817, 11.86], [10.042, 9.981, 14.844], [1.244, 3.101, 17.301], [4.445, 1.796, 15.262], [7.352, 1.494, 15.024], [5.397, 5.168, 17.371], [9.882, 1.865, 11.25], [3.035, 4.439, 12.169], [1.736, 0.609, 17.258], [4.745, 5.54, 12.454], [0.347, 8.233, 15.17], [7.926, 7.338, 13.691], [1.149, 4.168, 13.178], [4.08, 3.741, 14.863], [6.48, 6.744, 14.775]]}, "run_times": ["melt and quench of 2 cells with the learned potential PET-MAD, 64 runs (162 atoms): 2,016 to 4,498 s each on 4 vCPUs (AMD EPYC, Intel Xeon).", "r²SCAN relaxation, 128 runs (162 atoms): 100 to 1,011 s each on 16 vCPUs (AMD EPYC, Intel Xeon).", "HSE06 single point, 4 runs (162 atoms): 415 to 846 s each on 16 vCPUs (AMD EPYC, Intel Xeon)."]}